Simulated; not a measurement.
{"formula": "RbH", "space_group": "Fm-3m", "property": "point defect", "of": {"defect": "Na on Rb's site"}, "method": {"name": "r²SCAN+rVV10 supercell at one k-point, searched from several starting structures in PBEsol, corrected for its size, and set against HSE06's band edges", "program": "VASP 6.6.1, with our DFT code for the band edges and the permittivity, and pydefect 0.10.1 for the correction"}, "notes": ["Charges from +2 to −2 were calculated, in a supercell of 54 atoms whose images lie 12.6 Å apart. There, at one mean-value k-point, away from Γ, VASP relaxed 17 defect structures with PBEsol, and then, with r²SCAN+rVV10, the best at each charge that the defect held. A relaxation stops, often at its first step in the second functional, once it is predicted to gain under 4 meV more in the first or 8 meV in the second, and that gain is counted. One that runs out of steps may have up to 50 meV left. The size correction (after Kumagai and Oba) uses a static permittivity of 7.2.", "An electron that might trap itself beside it wasn't sought. This Na has no valence electron left to give once the defect's charge is 0, so at +2 the further holes are on the host's atoms. Only the nearest neighbours are listed, so longer bonds may be left out. HSE06 often makes so wide a gap too narrow, by a few tenths of an eV or, in the widest, by over 2 eV, so levels may lie further from one edge or both than is given, and one just inside the true gap may be missed. The edges' error also passes into the formation energies of charged states, and of those with a shallow or localised carrier.", "The remaining notes are on the crystal's structure and ground state.", "The gap in r²SCAN+rVV10 is typically 20 to 30% too narrow, by our tests."], "caution": "Some of these results are doubtful; see the notes after them.", "structure": {"cell": {"a": 5.948}, "sites": [["Rb", "4a", 0, 0, 0], ["H", "4b", 0.5, 0.5, 0.5]], "relaxed_in": "r²SCAN+rVV10", "starting_structure": "a measured one, of the deuterated compound, from the Crystallography Open Database"}, "values": {"host_band_gap_eV": 3.9, "stable_charges": [2, 0], "further_charges_may_be_stable": true, "transition_levels": [{"charges": "+2/0", "above_valence_band_eV": 1.34, "below_conduction_band_eV": 2.56}], "formation_energy_with_fermi_level_at_valence_band_top_eV": {"+2": -2.27, "0": 0.41}, "formation_energy_with_fermi_level_in_mid_gap_eV": 0.41, "growth_for_these_energies": {"chemical_potentials_from_elements_at_0_K_eV": {"Na": -0.04, "Rb": 0.0}, "in_equilibrium_with": ["elemental Rb", "solid NaH from the Materials Project"]}}, "ground_state": {"method": "r²SCAN+rVV10", "program": "our DFT code", "energy_above_hull_meV_per_atom": 0, "magnetic_order": "none"}, "notes_on_the_results": {"notes": ["Aligned by the mean electrostatic potential, HSE06's valence-band top lies 0.43 eV below r²SCAN+rVV10's, and its conduction-band bottom 0.26 eV above r²SCAN+rVV10's, whose gap is 3.22 eV with the supercell's settings. Unless it is said below, a deep level stays put while those edges move, so its depth changes by that edge's shift.", "The level (+2/0) takes more than one electron at once (negative U), and there the charge +1 lies 0.28 eV higher with its hole self-trapped (and its self-interaction taken out).", "At a charge of 0, it has 6 H at 2.71 to 2.81 Å, where Rb had 6 H at 2.97 Å. At a charge of +2, it has 6 H at 2.29 to 2.58 Å, where Rb had 6 H at 2.97 Å, and lies 0.8 Å off the site, and 2 H atoms have moved 1.8 Å towards the defect's site, and two H have formed a bond of 0.76 Å.", "By these energies the crystal can't form from H₂ at 1000 K and 1 bar (−0.71 eV for H), so the growth that needs the least of that gas is taken, whether or not it is the best.", "The following capture's numbers are only for information, and aren't settled, since one of its two states is never stable. At a charge of +1 the defect can capture an electron from the conduction-band bottom, which frees 2.84 eV. The atoms then rearrange, by 5.8 amu^½ Å in mass-weighted distance, and give 2.53 eV to phonons, so the emission peaks at 0.30 eV. Of that relaxation, 0.36 eV is the correction for the cell's size, mostly for the ions' polarisation beyond it. The motion and its forces are only those within the cell. An atom moves by 1.5 Å or more, so that distance is too long if a like site lies nearer. By the forces that set off that motion, the phonons' mean energy is 59 meV, and so the Huang–Rhys factor is 43. That makes the band 0.91 eV wide at half its height in the cold, and 1.01 eV at 300 K. The two states' parabolas cross 0.01 eV up, which is the classical barrier to capture without light. Any error in HSE06's gap passes into these energies. This capture is at the level (+1/0), 1.06 eV above the valence-band top and 2.84 eV below the conduction-band bottom. That isn't among the levels above, since the state at a charge of +1 misses being stable by 0.28 eV where it comes nearest. In that state the hole traps itself. Two H that were 3.87 Å apart move by 1.5 and 1.6 Å, and join into H₂ with a bond of 0.79 Å. The unpaired electron lies in and around the two sites that they came from, and the two H have 9% of the part of its orbital that lies within spheres about the atoms.", "At a charge of +1 the hole is trapped on the sites of two H that were 3.87 Å apart and have joined into H₂, and its level is taken to move with the valence-band top. The orbital beside those two H is unlike the valence band's, so a better functional would move the two differently, and the energy is less certain than usual. Zero-point motion, which is large for H, is left out.", "The charge +1 misses being stable by hardly more than its level is taken to move, if at all, so it may be stable, and the negative U isn't settled.", "With the Fermi level at the valence-band top, the formation energy is −0.65 eV at a charge of +1 and 9.25 eV at −2. By these runs those charges are never stable, and in a larger cell the defect may not keep −2.", "With the Fermi level less than 1.13 eV above the valence-band top its energy is below zero, so it would form until it had pushed the Fermi level back.", "The remaining notes are on the crystal's structure and ground state.", "Learned potentials relaxed some other structures of this formula and put them higher, and DFT didn't calculate them, so one may still be lower."], "on_the_method": {"known_error": "This sort of defect wasn't checked systematically, but donors' levels deeper than 0.1 eV were 0.4 eV from measured ones on average, and anion vacancies' 0.6 eV; formation energies were 0.5 eV off for Schottky and Frenkel pairs, nearly all in halides, and a like calculation of neutral oxygen vacancies was 0.8 eV off."}}, "run_times": {"this_property": ["Our DFT code, r²SCAN single point, 2 runs (2 atoms): 3 s (6×6×6 k-mesh) and 4 s (9×9×9 k-mesh) on 4 vCPUs (AMD EPYC).", "Our DFT code, r²SCAN single point with band energies, 2 runs (2 atoms, 6×6×6 k-mesh): 4 s (bands at 47 k-points) and 4 s (bands at 3 k-points) on 4 vCPUs.", "Our DFT code, HSE06 single point with band energies (2 atoms, 5×5×5 k-mesh, bands at 1 k-point): 5 s on 16 vCPUs (AMD EPYC).", "Our DFT code, r²SCAN single point with band energies (2 atoms, 7×7×7 k-mesh, bands at 4 k-points): 4 s on 4 vCPUs (AMD EPYC).", "Our DFT code, r²SCAN DFPT Γ-point phonons, permittivity and Born charges with their ground state (2 atoms, 6×6×6 k-mesh, further k-points of its own for the field's response): 8 s on 4 vCPUs (AMD EPYC).", "pydefect, finite-size charge corrections, 29 runs: 2 to 3 s each on 4 vCPUs, summing to 61 s.", "Its runs, timed or not, include those on the perfect crystal, and any on an element, but not those behind its hull of competing phases."]}}